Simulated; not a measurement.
{"material": "amorphous Sb₃₉Ge₁₉Te₂₄Se₁₈", "family": "selector and phase-change alloys", "design": {"base": "Sb", "second": "Ge", "second_percent": 19, "third": "Se", "third_percent": 18, "fourth": "Te", "fourth_percent": 24}, "nominal_atomic_percent": {"Ge": 19.0, "Sb": 39.0, "Se": 18.0, "Te": 24.0}, "method": "A learned potential (a NEP) cooled 6 melts of about 100 atoms (starting temperature 1200 K) at 0.7 to 2.1 K/ps, under 0.3 GPa, and another, PET-MAD, annealed them. r²SCAN+rVV10 then relaxed each glass's atoms and volume at 0 K. The melts were cooled under a load, which was chosen to bring six trial glasses near their measured densities. So fast a quench leaves more disorder than a real glass has, and the composition may really crystallise or unmix. The cells were relaxed in r²SCAN+rVV10 at one k-point, without spin, first by VASP and then more tightly by our DFT code, which moved a cell's atoms by up to 0.26 Å. The density, the neighbours, the spectrum and HSE06's levels are our DFT code's, of the cells as it left them. The moduli, the formation energy and any dielectric constant are VASP's, of the cells as VASP had left them. A cell counts as relaxed if no force is over 0.15 eV/Å. A learned potential proposes how the ions follow a strain or a field, and directions in which it slides are pinned. That can leave one cell's modulus a fifth too high. The moduli are Voigt's averages, an upper bound. Neighbours are counted within 0.4 Å of the sum of their covalent radii but not across four-membered rings, and their means are over the atoms. The mean bond length averages each kind of bond's median. The formation energy is from the elements' crystals and molecules, whose runs had their own cutoff and k-meshes, with no correction. The electrons' responses are plain r²SCAN's. The spectrum is our DFT code's, of independent electrons on a 2×2×2 mesh, with the empty bands raised by HSE06's shift. Tauc's line is fitted where α is 100,000 to 400,000 per cm. The index is at 1550 nm, from that spectrum alone. The index leaves out the defects' absorption, below the Tauc gap or under 0.25 eV in r²SCAN. A nearly gapless cell's index can be a fifth from the others'. The gap between a cell's HSE06 levels is left out where its gap at Γ in r²SCAN+rVV10 is under 0.25 eV, as such a cell may have a lower state with spin. In plain r²SCAN the mean gap of the cells whose HSE06 gaps are given is 0.40 eV at Γ, but 0.19 eV on the spectrum's mesh, so a gap at Γ can overstate a cell's band gap.", "check_against_measurements": {"summary": "Against measurements on chalcogenide films and glasses, this method's mean error, and its root-mean-square error in a change, were: density 3% low and 4% (32 cases, and 1 with no value); Young's modulus 14% low and 20% (32 cases); index 7% high and 11% (18 cases); dielectric constant κ 4% high and 24% (8 cases, and 2 with no value); Tauc gap 22% low and 29% (27 cases). Over amorphous materials of all sorts, they were 1% high and 2% for 50 bond lengths, and 1% high and 13% for 53 coordination numbers. Between like materials the Tauc gap did no better than predicting no change. There were too few cases to judge dielectric constant κ. No formation energy or thermal conductivity was compared. The check didn't have our DFT code's relaxation, spectra and levels, so the errors with those are untested.", "properties": {"density": {"bar": "met", "least_change_taken_as_resolved": "10%"}, "Young's modulus": {"bar": "missed, with an error in a change of 20%, against a bar of 13% and 44% for predicting no change", "least_change_taken_as_resolved": "22%"}, "refractive index": {"bar": "missed, with an error in a change of 11%, against a bar of 3.5% and 22% for predicting no change", "least_change_taken_as_resolved": "13%"}, "mean bond length": {"bar": "missed, with an error in a change of 2.7% among films, against a bar of 2% and 22% for predicting no change", "least_change_taken_as_resolved": "4%"}, "mean coordination number": {"bar": "missed, with an error in a change of 13% (15% among films), against a bar of 10% and 69% for predicting no change", "least_change_taken_as_resolved": "17%"}}, "failed": {"Tauc gap, between like materials": "an error in a change of 29%, against a bar of 9% and 24% for predicting no change"}}, "density_g_per_cm3": {"mean": 5.619, "standard_error": 0.037, "cells": 6}, "youngs_modulus_gpa": null, "refractive_index": {"mean": 4.838, "standard_error": 0.101, "cells": 6}, "tauc_gap_ev": {"mean": 0.422, "standard_error": 0.076, "cells": 6}, "mean_coordination": {"mean": 2.853, "standard_error": 0.007, "cells": 6}, "mean_bond_length_angstrom": {"mean": 2.734, "standard_error": 0.004, "cells": 6}, "formation_energy_ev_per_atom": {"mean": 0.008, "standard_error": 0.004, "cells": 6}, "reuss_lower_bound_on_youngs_modulus_gpa": null, "neighbours": {"Ge": {"Ge": {"number": 0.509, "median_distance_angstrom": 2.534}, "Sb": {"number": 0.886, "median_distance_angstrom": 2.712}, "Se": {"number": 1.105, "median_distance_angstrom": 2.446}, "Te": {"number": 1.149, "median_distance_angstrom": 2.706}}, "Sb": {"Ge": {"number": 0.432, "median_distance_angstrom": 2.712}, "Sb": {"number": 1.41, "median_distance_angstrom": 2.918}, "Se": {"number": 0.457, "median_distance_angstrom": 2.641}, "Te": {"number": 0.842, "median_distance_angstrom": 2.873}}, "Se": {"Ge": {"number": 1.167, "median_distance_angstrom": 2.446}, "Sb": {"number": 0.991, "median_distance_angstrom": 2.641}}, "Te": {"Ge": {"number": 0.91, "median_distance_angstrom": 2.706}, "Sb": {"number": 1.368, "median_distance_angstrom": 2.873}}}, "spectrum": {"note": "Near and below the gap it includes the defect states that so fast a quench leaves. There one cell's transition can dominate, and so coarse a mesh can exaggerate it. Points that those lowest transitions dominate are left out.", "photon_energy_ev": [0.9, 1.4, 1.9, 2.4, 2.9, 3.4], "epsilon_2": [10.135, 14.006, 16.977, 18.534, 18.327, 16.858]}, "each_cells_hse06_gap_between_levels_at_gamma_ev": [null, 0.68, 0.59, 0.569, 0.607, 0.427], "hse06_shift_of_the_spectrum_ev": 0.236, "each_cells_refractive_index": [5.029, 4.545, 4.568, 4.98, 4.756, 5.153], "notes_on_the_results": {"why_null": "Values of youngs_modulus_gpa and reuss_lower_bound_on_youngs_modulus_gpa that aren't known to be sound are left out.", "remarks": ["1 of the 6 melts showed Bragg peaks at first, and ended amorphous only when cooled again, faster.", "Cell 1 gave no response to a field. As VASP had left it, its gap in r²SCAN is under 0.25 eV, which is too narrow for a finite field.", "Cell 2 gave no response to a field. The electrons didn't reach self-consistency.", "Cell 3 gave no response to a field. As VASP had left it, its gap in r²SCAN is under 0.25 eV, which is too narrow for a finite field.", "Cell 4 gave no response to a field. As VASP had left it, its gap in r²SCAN is under 0.25 eV, which is too narrow for a finite field.", "HSE06's highest filled and lowest empty levels at Γ may be a defect's.", "HSE06's shift is how much further apart it puts the six levels on each side of the gap, on average, than r²SCAN does.", "Tauc's line is fitted to the cells' mean r²SCAN spectrum of independent electrons, raised by HSE06's shift, where α is 100,000 to 400,000 cm⁻¹.", "The cells that have a spectrum have a mean density of 5.619 g/cm³.", "These cells' mean spectrum absorbs at the index's wavelength (α is about 80,000 cm⁻¹), so that figure is the real part."]}, "run_times": ["melt and quench on a learned NEP in LAMMPS, and an anneal on PET-MAD-S 1.6, 6 runs (99 to 101 atoms): 716 to 1,007 s each on 4 vCPUs (AMD EPYC, Intel Xeon).", "r²SCAN+rVV10 relaxation in our DFT code, 6 runs (99 to 101 atoms): 108 to 177 s each on 8 vCPUs (AMD EPYC).", "r²SCAN optical spectrum and HSE06 levels in our DFT code, 6 runs (99 to 101 atoms): 112 to 371 s each on 16 vCPUs (AMD EPYC, Intel Xeon)."]}